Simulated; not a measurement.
{"fragment": "Si2H6", "formula": "Si2H6", "covered_by": "Ta*, 27 in the cell, or 17.7 a nm²", "face": "TaSi₂(10-12)", "about": "Part of a network of reactions for the thermal atomic layer deposition of TaSi2 on itself. The slab was cut from the crystal at rev-vdW-DF2's lattice (a = 4.800, c = 6.586 Å), and is 7.6 Å thick, with its lowest 52% of atoms held and Si outermost. In rev-vdW-DF2 it had the lowest surface energy of 24 endings of 6 low-index faces that aren't polar, each in its smallest cell, at chemical potentials midway between those of the film's equilibria with its two neighbouring solids. In rev-vdW-DF2's tests of this slab with Cl, CO and an adatom, a finer k-mesh than the energies' moved an energy of adsorption by up to 0.009 eV (0.6%), a wider cell (where the site was the same) by 0.01 eV (0.7%), and more held layers by 0.06 eV (3.8%), where the percentages are of those energies' mean size.", "method": "Plane-wave PAW DFT in our DFT code. rev-vdW-DF2 made the structures and vibrations, from starts that learned potentials proposed, and r²SCAN+rVV10, optB88-vdW and RPBE are single points on those structures. optB88-vdW is close kin to rev-vdW-DF2, so their agreement shows little. RPBE has no dispersion, so it binds large fragments too weakly, to the slab and to each other. A star marks what is adsorbed. Energies are electronic, with no zero-point energy unless they say so. PET-MAD ran with D3 dispersion. The slab is Ta27Si60, with its lowest 45 atoms held, in a cell of 1.53 nm² by 30 Å, with a dipole correction. Its k-mesh is 2×2 shifted for structures and 3×3 shifted for energies, which are extrapolated from a Gaussian smearing of 0.2 eV. Each energy had a search for lower electronic states. rev-vdW-DF2's also tested for a magnet, and the other methods have spin only where it found one. In a bond or a structure the slab's atoms are marked (s) and the layer's (l), and z is from the slab's highest atom under the layer alone. Atoms count as bonded within 1.22 times the sum of their covalent radii plus 0.1 Å, and hollows of different stacking aren't told apart. Wavenumbers are with the slab held still, so by the reduced mass the stretch of a bond to one of its atoms is too low, by up to about half where that atom is much the lighter. The layer is held still too, so the stretch of a heavy atom's bond to one of its light atoms can be several times too low. The layer serves as the surface. Its atoms stay near their places in the lowest arrangement found in which all touch the slab, and none of the slab's moves by over about 1.8 Å. Each energy is taken against that layer alone. Whatever the equation names is added to the whole layer. Whether such a layer would form, or last at a process's temperature, isn't tested here.", "the_layer_alone_in_rev-vdW-DF2": {"copies_by_their_bonds": {"Ta to 1 Si": 9, "Ta to 3 Si and 1 Ta": 4, "Ta to 3 Si and 2 Ta": 3, "Ta to 2 Si and 1 Ta": 3, "Ta to 4 Si and 3 Ta": 3, "Ta to 5 Si and 2 Ta": 3, "Ta to 2 Si": 2}, "contacts_of_bonding_length_between_copies": {"Ta–Ta": 88}, "it_rebuilds_the_face": "It moves atoms of the slab by up to about 1.7 Å."}, "known_errors": ["Against 9 binding energies of H, O and small molecules on Ru, Rh and Ir, derived from measurements, the mean absolute error was 0.33 eV (29% of the mean size) in rev-vdW-DF2, 0.49 (43%) in r²SCAN+rVV10, 0.33 (29%) in optB88-vdW and 0.29 (25%) in RPBE. In rev-vdW-DF2, all of them were too strong. RPBE's error is mostly that of NH₃ and two alkanes, which it binds too weakly or not at all. In rev-vdW-DF2, 7 differences between them of over 0.2 eV (0.61 on average) were 25% off, and 100% had the right sign. So rev-vdW-DF2 missed our pass mark (0.2 eV and 25%, with differences under 50% off and 85% right in sign). Trends between faces are barely tested. No measured case had a halogen, a precursor or a large ligand, or was on Mo or a compound.", "That check is of clean faces. Among spectators only two values were checked, water's binding among O on Ru and CO's barrier to burning among O on Rh (with 0.44 of a layer, against the measured 0.5), and the mean absolute error was 0.18 eV (20% of the mean size) in rev-vdW-DF2, 0.33 (37%) in r²SCAN+rVV10, 0.18 (21%) in optB88-vdW and 0.27 (30%) in RPBE. These are too few for a pass.", "A lower arrangement may exist. A fragment that is no step's reactant has seldom had such a start.", "Of 161 random states and tops on covered faces, a search twice as long from another seed found one lower by over 0.1 eV for 29 (18%), by 1.12 eV at most, and only a higher one for 25. It found one for 1 of the 2 that had none.", "In 14 random cases with no spin in the narrower cells, VASP's r²SCAN+rVV10 gave the saddles' heights over their two ends within 0.008 eV of this program's on average (1.0% of their mean size), and 0.04 eV at worst."], "search": "The learned potential PET-MAD relaxed 40 starts. The starts brought the free molecule down onto the layer, so a lower form may lie behind a barrier. Another learned potential relaxed the lowest again, with more starts. DFT relaxed 4 of the proposed structures.", "reaction": "Si2H6(g) → Si2H6*", "its_energy_eV": {"covered": {"r²SCAN+rVV10": -3.28, "optB88-vdW": -2.71, "RPBE": -2.25, "signs": "agree"}}, "in_rev-vdW-DF2": {"bonded": "Si to 4 Ta; H to 2 Ta (×3)", "bonds_to_the_slab_Å": {"Si1–Ta(l)": [2.58, 2.68, 2.78, 2.96], "H2–Ta(l)": [2.04, 2.09], "H3–Ta(l)": [2.02, 2.07], "H4–Ta(l)": [2.05, 2.12]}, "own_bonds_Å": {"Si1–H2": 1.84, "Si1–H3": 1.84, "Si1–H4": 1.8, "Si1–Si5": 2.35, "Si5–H6": 1.49, "Si5–H7": 1.49, "Si5–H8": 1.49}, "bader_charge_e": -1.23, "bader_charges_e": {"Si1": 0.29, "H2": -0.54, "H3": -0.53, "H4": -0.59, "Si5": 2.06, "H6": -0.64, "H7": -0.64, "H8": -0.64}, "work_function_eV": {"the_layer_alone": 4.36, "with_it": 4.29}, "wavenumbers_cm-1": "60 62 69 168 189 199 468 485 495 518 668 789 811 837 863 907 911 989 1051 1118 1129 2142 2158 2162", "structure_Å": "Si1 0.00 0.00 3.92; H2 -0.12 -1.83 3.67; H3 -0.07 1.76 3.36; H4 -1.65 0.08 3.20; Si5 -0.70 0.16 6.15; H6 -2.19 0.10 6.25; H7 -0.22 1.45 6.73; H8 -0.11 -0.98 6.91; Ta(l) -1.62 -1.80 2.21; Ta(l) 1.09 -1.44 2.08; Ta(l) 1.63 1.34 2.27; Ta(l) -0.99 1.25 1.64"}, "notes": ["So that value says nothing of the layer's effect, and isn't given."], "doubts": ["Some of these results are doubtful; see the notes after them."], "notes_on_the_results": {"doubts": ["In rev-vdW-DF2 3 of 4 starts of Si2H6* didn't stay as they were. The lowest of those became SiH3* + 3 H* + Si*, 4.25 eV below the given state, which may be short-lived.", "On PET-MAD 38 of 40 starts of Si2H6* broke up, so it may split as it lands. Its state is only the lowest that stayed whole."]}, "run_times": ["a search for a fragment's layers with the learned potential PET-MAD (117 atoms): 2,686 s on 16 vCPUs (AMD EPYC).", "anneals by molecular dynamics, and relaxations with a learned potential, and not DFT (114 atoms): 105 s on one shared H100.", "relaxations with a learned potential, and not DFT, 2 runs (114 to 122 atoms): 2 to 44 s each on one shared H100.", "rev-vdW-DF2 relaxation of a slab in our DFT code, 9 runs (114 to 122 atoms): 230 to 1,447 s each on 16 vCPUs (AMD EPYC, Intel Xeon).", "rev-vdW-DF2 single point on a slab in our DFT code, with a search for lower electronic states, 2 runs (114 atoms): 63 to 702 s each on 16 vCPUs (AMD EPYC).", "a search for a fragment's poses with the learned potential PET-MAD (122 atoms): 452 s on 16 vCPUs (AMD EPYC).", "a run of our DFT code that needed more memory, 2 runs (114 to 122 atoms): 267 to 444 s each on 16 vCPUs (Intel Xeon).", "rev-vdW-DF2 single point on a slab in our DFT code, with a search for lower electronic states, 2 runs (114 to 122 atoms): 355 to 400 s each on 32 vCPUs (AMD EPYC).", "r²SCAN+rVV10 single point on a slab in our DFT code, with a search for lower electronic states, 2 runs (114 to 122 atoms): 397 to 875 s each on 16 vCPUs (AMD EPYC, Intel Xeon).", "optB88-vdW single point on a slab in our DFT code, with a search for lower electronic states, 2 runs (114 to 122 atoms): 158 to 319 s each on 16 vCPUs (AMD EPYC, Intel Xeon).", "RPBE single point on a slab in our DFT code, with a search for lower electronic states, 2 runs (114 to 122 atoms): 110 to 120 s each on 16 vCPUs (AMD EPYC).", "rev-vdW-DF2 force constants of an adsorbate by finite differences in our DFT code, 2 runs (122 atoms): 775 to 916 s each on 16 vCPUs (AMD EPYC)."]}